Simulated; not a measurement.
{"formula": "FeRh4Ir4", "space_group": "I4/mmm", "property": "Bader charges", "method": {"name": "r²SCAN, with Bader's analysis of the density", "program": "our DFT code", "known_error": "In our tests on over 100 crystals, our DFT code's and VASP's mean charges of an element differed by 0.01 e in the median, and by about 0.3 e at most, in perchlorates, where our DFT code's match a calculation with all the electrons."}, "notes": ["A Bader charge is not an oxidation state: in a salt it's usually smaller, and in an alloy it also counts how the atoms share the space.", "Our own script averages the atoms' charges, and gives any maximum of the density on a bond between two like atoms of a non-metal or metalloid to those atoms.", "Electrons between the atoms, as in an electride, count as an atom's unless the density has a maximum there.", "The values leave out spin–orbit coupling.", "The remaining notes are on the crystal's structure and ground state.", "r²SCAN puts the magnetic metals Cr, Fe and Co too low in energy beside many of their compounds, so one that has been made can seem unstable, most of all where that element is among its competing phases.", "r²SCAN can give a metal moments that are too large, or that the real one lacks, and can choose the wrong order."], "structure": {"cell": {"a": 8.077, "c": 3.799}, "sites": [["Fe", "2a", 0, 0, 0], ["Rh", "8i", 0.3298, 0, 0], ["Ir", "8h", 0.3347, 0.3347, 0]], "relaxed_in": "r²SCAN", "starting_structure": "a calculated one from the Alexandria database"}, "values": {"mean_charges_e": {"Fe": 0.81, "Rh": 0.0, "Ir": -0.2}, "mean_basin_volumes_Å3": {"Fe": 9.3, "Rh": 13.5, "Ir": 15.2}}, "ground_state": {"method": "r²SCAN", "program": "our DFT code", "energy_above_hull_meV_per_atom": 23, "magnetic_order": "ferromagnetic"}, "run_times": {"this_property": ["Our DFT code, r²SCAN single point with Bader charges (9 atoms, 648 k-points, spin-polarised): 92 s on 4 vCPUs (AMD EPYC)."]}}